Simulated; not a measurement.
{"series": "Fe through openings in monolayer 1H-WS₂", "what_changes": "the opening", "about": "These values are gathered from the members' own records, and the series may have further members that aren't given here. A pair of members is compared in the methods that have both. The methods disagree on it if two put it in opposite orders, each by more than any stated margin, and it's otherwise too close to tell if one is within that margin. Signs are counted likewise. A percentage is null where the mean size is within the margin. Agreement between methods doesn't show that they're right.", "quantities": [{"quantity": "the barrier for one neutral atom to pass through, from where it lands on the upper face (0 where it falls into the opening; a low one can hide a deep trap, as it leaves out the energy to get away), in eV", "methods_and_checks": ["Plane-wave PAW DFT in our DFT code, on a neutral, free-standing sheet. r²SCAN+rVV10 (in TaS₂ and NbS₂, rev-vdW-DF2) relaxed the minima and paths, which the learned potential PET-MAD-S 1.6 proposed, and the other functionals are single points at its structures. The barriers are unchecked, as we found no measured one for a metal's passage through a known opening. Against related measurements, mostly on supported sheets or bulk crystals, r²SCAN+rVV10 missed two of our marks. Taking a top under the free atom's energy plus 0.3 eV as passable, it gave 4 of 5 reported outcomes (3 of them inferred with DFT's help), but not the only one that was blocked, Au at bilayer silica. For K on graphene it gave a binding 46% (0.46 eV) stronger, and a height just over 7% lower, than those on graphite, against marks of 25% and 7%. It met our marks on 6 bond lengths in graphene's holes (1.2% off on average; 4 are EXAFS fits of N-doped carbon powders) and on adatoms' sites and magnetism (5 of 6 right, but not Co's site). The search can miss a lower path or minimum. A second one, with other random starts and twice the effort, moved 5 of 58 random cases' barriers by over 0.1 eV: one down by 0.4 eV (53%), and four up by 8 to 14%. Another learned potential led DFT to a barrier over 0.1 eV lower in 2 of 27 (by 4 to 5%), and to such a deeper minimum in 1 of 28 (by 7% of its binding). Cells about twice as large moved 10 barriers by 0.05 eV on average (1.5% of their mean, but 45% of the smallest), and their binding energies by up to 7%, though the cases that depend most on the k-mesh weren't among them. In 4 cases VASP, on the same structures, differed by up to 0.02 eV in the barrier (at most 8%) and up to 0.13 eV in the binding energy (29% of that one)."], "members": [{"member": "O in place of one S of the upper face", "note": "In r²SCAN+rVV10 the cell's moment is 4 μB at the upper landing and 2 at the top, so the barrier assumes that the spin changes freely on the way. The path crosses the sheet about 3.6 Å from the defect's middle, and so beside the opening.", "r²SCAN+rVV10": 2.38, "HSE06+rVV10": 2.75, "rev-vdW-DF2": 1.94, "RPBE": 2.41}, {"member": "no defect", "r²SCAN+rVV10": 2.61, "HSE06+rVV10": 2.62, "rev-vdW-DF2": 2.57, "RPBE": 2.96}, {"member": "one S vacancy in the upper face", "r²SCAN+rVV10": 4.18, "HSE06+rVV10": 4.86, "rev-vdW-DF2": 3.78, "RPBE": 4.2}, {"member": "one W vacancy", "note": "From above the atom relaxes as far as it does from below, so no barrier was found on the way in. What holds it back is the depth of its minimum. In r²SCAN+rVV10 the opening holds the atom 6.8 eV more tightly than the perfect sheet does, so getting away costs more than passing.", "r²SCAN+rVV10": 0.0}, {"member": "two S vacancies, one in each face and as close as they can be", "r²SCAN+rVV10": 3.14, "HSE06+rVV10": 3.87, "rev-vdW-DF2": 2.76, "RPBE": 3.24}, {"member": "two neighbouring S vacancies in the upper face", "r²SCAN+rVV10": 3.68, "HSE06+rVV10": 4.03, "rev-vdW-DF2": 3.3, "RPBE": 3.71}, {"member": "a vacancy of one W and three of its S neighbours (cut from the upper face)", "note": "From above the atom relaxes as far as it does from below, so no barrier was found on the way in. What holds it back is the depth of its minimum. From below, another drop stopped further out, at a height of -2.4 Å and 3.0 eV higher in r²SCAN+rVV10, and the hop in from there wasn't climbed. In r²SCAN+rVV10 the opening holds the atom 3.8 eV more tightly than the perfect sheet does, so getting away costs more than passing.", "r²SCAN+rVV10": 0.0}, {"member": "two neighbouring empty S columns", "note": "In r²SCAN+rVV10 the cell's moment is 4 μB at the upper landing and 2 at the top, so the barrier assumes that the spin changes freely on the way.", "r²SCAN+rVV10": 2.33, "HSE06+rVV10": 2.91, "rev-vdW-DF2": 1.77, "RPBE": 2.21}, {"member": "a vacancy of one W and all its six S neighbours", "note": "From above the atom relaxes as far as it does from below, so no barrier was found on the way in. What holds it back is the depth of its minimum. In r²SCAN+rVV10 the opening holds the atom 4.6 eV more tightly than the perfect sheet does, so getting away costs more than passing. ", "r²SCAN+rVV10": 0.0}], "agreement": {"margin": 0.1, "all methods": {"on_each_member's_sign": {"agree": 6, "disagree": 0}, "on_each_pair's_order": {"agree": 12, "disagree": 3}}, "HSE06+rVV10 against r²SCAN+rVV10": {"on_each_member's_sign": {"agree": 6, "disagree": 0}, "on_each_pair's_order": {"agree": 12, "disagree": 2, "too_close_to_tell": 1}, "mean_difference": 0.453, "mean_absolute_difference_as_percent_of_the_mean_size": 14.8, "mean_absolute_difference_in_changes_between_members_as_percent_of_their_mean_size": 35.1}, "rev-vdW-DF2 against r²SCAN+rVV10": {"on_each_member's_sign": {"agree": 6, "disagree": 0}, "on_each_pair's_order": {"agree": 14, "disagree": 0, "too_close_to_tell": 1}, "mean_difference": -0.367, "mean_absolute_difference_as_percent_of_the_mean_size": 12.0, "mean_absolute_difference_in_changes_between_members_as_percent_of_their_mean_size": 20.5}, "RPBE against r²SCAN+rVV10": {"on_each_member's_sign": {"agree": 6, "disagree": 0}, "on_each_pair's_order": {"agree": 14, "disagree": 0, "too_close_to_tell": 1}, "mean_difference": 0.0683, "mean_absolute_difference_as_percent_of_the_mean_size": 3.5, "mean_absolute_difference_in_changes_between_members_as_percent_of_their_mean_size": 18.9}}}, {"quantity": "the atom's binding energy in the deepest minimum that was found at the opening with the sheet's atoms in their places, from the free atom (positive where it binds), in eV", "methods_and_checks": ["Plane-wave PAW DFT in our DFT code, on a neutral, free-standing sheet. r²SCAN+rVV10 (in TaS₂ and NbS₂, rev-vdW-DF2) relaxed the minima and paths, which the learned potential PET-MAD-S 1.6 proposed, and the other functionals are single points at its structures. The barriers are unchecked, as we found no measured one for a metal's passage through a known opening. Against related measurements, mostly on supported sheets or bulk crystals, r²SCAN+rVV10 missed two of our marks. Taking a top under the free atom's energy plus 0.3 eV as passable, it gave 4 of 5 reported outcomes (3 of them inferred with DFT's help), but not the only one that was blocked, Au at bilayer silica. For K on graphene it gave a binding 46% (0.46 eV) stronger, and a height just over 7% lower, than those on graphite, against marks of 25% and 7%. It met our marks on 6 bond lengths in graphene's holes (1.2% off on average; 4 are EXAFS fits of N-doped carbon powders) and on adatoms' sites and magnetism (5 of 6 right, but not Co's site). The search can miss a lower path or minimum. A second one, with other random starts and twice the effort, moved 5 of 58 random cases' barriers by over 0.1 eV: one down by 0.4 eV (53%), and four up by 8 to 14%. Another learned potential led DFT to a barrier over 0.1 eV lower in 2 of 27 (by 4 to 5%), and to such a deeper minimum in 1 of 28 (by 7% of its binding). Cells about twice as large moved 10 barriers by 0.05 eV on average (1.5% of their mean, but 45% of the smallest), and their binding energies by up to 7%, though the cases that depend most on the k-mesh weren't among them. In 4 cases VASP, on the same structures, differed by up to 0.02 eV in the barrier (at most 8%) and up to 0.13 eV in the binding energy (29% of that one)."], "members": [{"member": "O in place of one S of the upper face", "note": "The path crosses the sheet about 3.6 Å from the defect's middle, and so beside the opening.", "r²SCAN+rVV10": 1.67, "HSE06+rVV10": 0.64, "rev-vdW-DF2": 1.96, "RPBE": 1.24}, {"member": "no defect", "r²SCAN+rVV10": 1.65, "HSE06+rVV10": 0.63, "rev-vdW-DF2": 1.95, "RPBE": 1.21}, {"member": "one S vacancy in the upper face", "r²SCAN+rVV10": 3.63, "HSE06+rVV10": 3.09, "rev-vdW-DF2": 3.67, "RPBE": 2.94}, {"member": "one W vacancy", "r²SCAN+rVV10": 8.41, "HSE06+rVV10": 8.01, "rev-vdW-DF2": 8.29, "RPBE": 7.44}, {"member": "two S vacancies, one in each face and as close as they can be", "r²SCAN+rVV10": 3.43, "HSE06+rVV10": 2.84, "rev-vdW-DF2": 3.52, "RPBE": 2.79}, {"member": "two neighbouring S vacancies in the upper face", "r²SCAN+rVV10": 3.85, "HSE06+rVV10": 3.07, "rev-vdW-DF2": 3.94, "RPBE": 3.23}, {"member": "a vacancy of one W and three of its S neighbours (cut from the upper face)", "r²SCAN+rVV10": 5.41, "HSE06+rVV10": 4.53, "rev-vdW-DF2": 5.65, "RPBE": 5.0}, {"member": "two neighbouring empty S columns", "r²SCAN+rVV10": 4.08, "HSE06+rVV10": 3.6, "rev-vdW-DF2": 3.97, "RPBE": 3.24}, {"member": "a vacancy of one W and all its six S neighbours", "r²SCAN+rVV10": 6.26, "HSE06+rVV10": 5.68, "rev-vdW-DF2": 6.27, "RPBE": 5.74}], "agreement": {"margin": 0.1, "all methods": {"on_each_member's_sign": {"agree": 9, "disagree": 0}, "on_each_pair's_order": {"agree": 33, "disagree": 0, "too_close_to_tell": 3}}, "HSE06+rVV10 against r²SCAN+rVV10": {"on_each_member's_sign": {"agree": 9, "disagree": 0}, "on_each_pair's_order": {"agree": 34, "disagree": 0, "too_close_to_tell": 2}, "mean_difference": -0.7, "mean_absolute_difference_as_percent_of_the_mean_size": 16.4, "mean_absolute_difference_in_changes_between_members_as_percent_of_their_mean_size": 11.1}, "rev-vdW-DF2 against r²SCAN+rVV10": {"on_each_member's_sign": {"agree": 9, "disagree": 0}, "on_each_pair's_order": {"agree": 34, "disagree": 0, "too_close_to_tell": 2}, "mean_difference": 0.0922, "mean_absolute_difference_as_percent_of_the_mean_size": 3.4, "mean_absolute_difference_in_changes_between_members_as_percent_of_their_mean_size": 7.5}, "RPBE against r²SCAN+rVV10": {"on_each_member's_sign": {"agree": 9, "disagree": 0}, "on_each_pair's_order": {"agree": 34, "disagree": 0, "too_close_to_tell": 2}, "mean_difference": -0.618, "mean_absolute_difference_as_percent_of_the_mean_size": 14.5, "mean_absolute_difference_in_changes_between_members_as_percent_of_their_mean_size": 9.0}}}]}